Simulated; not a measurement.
{"material": "amorphous SiO₂/largely crystalline HfO₂ with an oxide layer of Po, at 10.9×10¹⁴ cations/cm²", "family": "thinner and thicker dipole layers between amorphous silica and largely crystalline hafnia", "design": {"dopant": "Po", "codopant": null, "share": 50, "cations": 12}, "added_cations_1e14_per_cm2": {"Po": 10.88}, "method": "Learned potentials made this structure. NEP89 quenched the two films, and PET-MAD relaxed them, and then, with every mass set to 25 u, melted the middle of the stack at 5000 K, held it at 3200 K for 4.5 ps, cooled it to 1400 K in 9 ps and then to 100 K, and relaxed it. r²SCAN at 500 eV (PAW, Γ point, dipole correction) then relaxed it for up to 12 steps, towards 0.12 eV/Å. Atoms tagged 0 stayed where the potentials put them, and those tagged 2 moved as one body. The undoped stacks' and crystalline oxides' values were calculated beforehand in the DFT code, with the same PAW files. A threshold shift is the vacuum step of a blank, which is the same stack with a layer of HfO₂, less this stack's. The blank's layer has as many cations as this one. What HSE06 adds to the blank is taken from a blank with eight. No cell was tested for whether bonds still join the silica to the hafnia.", "check_against_measurements": "At this dose the method failed its check. With La, Al and Y, mean shifts from the blank were 0.37 V off, where predicting no shift gives 0.29, though the three came out in the measured order. From the stack with no layer, which wasn't the check's zero, they were 0.20 V off. The measured values were interpolated or scaled from other doses, and the other elements and quantities are unchecked at this one. No measured shift was compared for Po.", "limits": "There is no silicon channel, gate metal or fixed charge, and the layer was put at the interface by hand. The potentials have no explicit long-range electrostatics. PET-MAD's energies favour large dipoles more than r²SCAN's do, so it probably exaggerates differences between layers. The slab's free faces can set its gap. The melt's height is fixed by an assumed volume for each oxide, which the added thickness mostly repeats.", "note": "This is one small glass. Its step scatters from glass to glass by 0.6 to 1.2 V, depending on the layer, so only the mean of many is a prediction. A state's shares are as the DFT code divides it among the atoms, and another division would give other shares.", "zero_of_the_shifts": "The blank only adds HfO₂ to HfO₂, which should shift nothing, yet its vacuum step lies 0.41 ± 0.05 V from that of the stack with no layer, for an unknown cause. So the zero of these shifts is unsure by about that much, and those from the blank were mostly more negative than the measured ones.", "threshold_shift_of_all_cells_V": {"mean": -0.994, "standard_error": 0.062, "cells": 125, "mean_from_the_stack_with_no_layer": -0.578}, "r2SCAN": {"vacuum_step_hafnia_less_silica_eV": -0.264, "slab_gap_eV": 2.632, "highest_filled_state_shares": {"O": 0.94, "Si": 0.0, "Hf": 0.06, "Po": 0.01}, "lowest_empty_state_shares": {"O": 0.49, "Si": 0.03, "Hf": 0.01, "Po": 0.47}, "threshold_shift_V": -1.674, "largest_force_left_eV_per_angstrom": 0.07, "dopants": {"Po": {"effective_coordination_number": 3.95, "oxygen_bond_angstrom": 2.104, "share_of_its_oxygens_on_Si": 0.24, "share_of_its_oxygens_on_Hf": 0.57}}, "Si_O_Si_bridges": 43, "oxygens_on_one_Si": 11, "O_O_bonds": 0}, "structure_from_the_learned_potentials": {"cell_angstrom": [10.5, 10.5, 31.0], "elements": "O O Si O O O O Si O O O Si O O O Si O Si Si O O O O O O O Si O Si Si O O O Si O O Si O Si O Si O O O O Si O O Si O Si O O O O Si O O Si O O Si Si O O Si Si O Si Si O O O Hf O Hf O Hf Hf Hf Hf Hf O O O O O Hf O O O O O O O Hf O Hf O Hf O Hf O O Hf O Hf O Hf O O O Hf O O O O Hf O O O O O Hf O Hf Hf O O O Hf O Hf O O O O Hf O Hf O O O O O O O Po O Po O O Po Po O Po O O Po O O O O O O O O O O O O O Po O Po Po Po Po Po O", "tags": "011101100111100111110100110110010101000001100110000011000111101100001101111222121222221211121211222122211122121111222122121211211211111122222121111111111111111111111111111111111111", "positions_angstrom": [[8.967, 6.445, 8.183], [6.779, 1.385, 17.412], [1.495, 1.752, 10.768], [7.65, 0.443, 12.974], [9.405, 0.626, 8.069], [9.684, 1.576, 14.365], [9.54, 4.955, 10.426], [9.169, 3.607, 6.314], [5.308, 5.463, 5.355], [0.827, 8.696, 19.559], [1.473, 2.17, 17.929], [0.067, 2.546, 13.415], [5.144, 6.841, 9.59], [7.286, 8.563, 7.947], [1.901, 3.538, 7.596], [1.562, 8.684, 15.45], [8.415, 0.546, 10.503], [2.005, 4.328, 8.986], [9.624, 0.025, 9.539], [3.043, 9.439, 9.782], [4.008, 9.13, 7.436], [3.535, 4.813, 9.201], [6.119, 5.39, 7.788], [0.86, 5.498, 8.856], [5.758, 0.689, 11.217], [4.888, 9.874, 17.191], [3.455, 10.267, 8.431], [0.573, 0.62, 10.031], [3.335, 8.772, 11.227], [6.698, 5.622, 6.236], [3.082, 10.198, 5.274], [0.865, 1.802, 12.245], [2.336, 0.606, 7.607], [7.304, 1.127, 11.541], [7.866, 4.524, 5.889], [1.091, 7.719, 14.15], [9.377, 0.523, 6.442], [7.292, 7.122, 5.88], [1.704, 3.716, 5.993], [3.676, 7.601, 5.14], [1.979, 0.696, 6.012], [3.441, 6.767, 13.516], [9.884, 3.256, 16.61], [3.804, 6.419, 7.32], [4.608, 0.813, 8.954], [1.924, 6.952, 12.9], [6.296, 5.31, 11.213], [8.884, 2.026, 5.99], [8.414, 7.812, 8.857], [9.402, 3.874, 7.899], [4.685, 5.792, 8.511], [0.396, 0.261, 5.865], [3.072, 1.39, 10.956], [9.249, 6.482, 12.464], [2.661, 4.949, 5.43], [9.754, 5.168, 8.804], [0.123, 4.007, 5.632], [1.118, 5.6, 12.428], [5.988, 3.777, 11.586], [2.097, 7.73, 11.479], [7.545, 7.488, 10.241], [7.172, 8.71, 6.313], [10.072, 5.207, 11.952], [1.496, 3.239, 10.101], [8.358, 9.813, 5.944], [4.127, 9.036, 5.819], [3.829, 6.07, 5.737], [2.122, 2.226, 5.436], [6.124, 6.97, 10.935], [4.607, 1.509, 10.404], [5.762, 9.239, 5.647], [9.566, 8.89, 9.331], [3.656, 4.575, 19.866], [0.666, 1.497, 16.123], [0.011, 6.427, 20.505], [3.787, 9.448, 24.325], [0.286, 5.567, 25.805], [2.034, 1.612, 25.428], [3.992, 8.078, 17.217], [7.282, 4.204, 24.335], [4.392, 6.514, 19.855], [2.035, 6.864, 25.433], [9.025, 5.614, 23.854], [7.287, 8.012, 25.86], [9.023, 0.364, 23.842], [0.285, 8.01, 25.856], [9.029, 10.404, 20.298], [0.285, 4.201, 24.33], [6.823, 1.873, 21.77], [6.036, 3.109, 19.458], [2.796, 6.85, 21.181], [5.538, 8.334, 24.044], [1.389, 5.211, 18.974], [2.034, 5.613, 23.85], [3.909, 9.529, 22.151], [2.331, 8.912, 20.94], [7.282, 2.759, 25.858], [7.284, 9.45, 24.325], [9.031, 3.088, 24.042], [9.591, 8.47, 20.826], [9.034, 8.334, 24.041], [0.284, 9.449, 24.327], [7.279, 0.317, 25.8], [0.197, 4.51, 22.231], [0.499, 7.024, 18.455], [0.494, 9.056, 22.127], [9.03, 1.613, 25.428], [5.533, 3.087, 24.044], [2.384, 1.97, 22.077], [5.536, 5.616, 23.852], [2.19, 0.477, 20.576], [9.071, 8.028, 18.71], [8.896, 5.403, 21.614], [9.66, 0.761, 17.501], [3.786, 0.314, 25.798], [2.036, 3.084, 24.039], [0.285, 2.757, 25.851], [8.647, 1.098, 21.881], [5.532, 0.364, 23.84], [3.785, 8.009, 25.856], [3.732, 6.119, 17.852], [2.035, 8.334, 24.041], [1.167, 2.992, 14.551], [5.536, 6.863, 25.438], [8.016, 5.351, 19.239], [5.587, 0.192, 21.701], [5.533, 1.61, 25.428], [1.748, 5.151, 16.302], [4.308, 1.788, 21.55], [0.277, 0.316, 25.798], [5.498, 3.698, 21.383], [3.51, 8.427, 19.282], [1.791, 5.094, 21.102], [5.787, 7.448, 18.566], [2.759, 1.389, 15.912], [9.022, 2.813, 20.198], [7.282, 5.567, 25.816], [9.034, 6.864, 25.437], [3.782, 2.756, 25.858], [3.785, 4.201, 24.332], [2.032, 0.362, 23.845], [3.445, 3.983, 22.253], [3.785, 5.566, 25.807], [5.198, 7.313, 15.728], [5.798, 0.01, 19.707], [6.614, 7.277, 12.742], [7.384, 9.867, 22.226], [0.467, 1.515, 19.7], [5.357, 0.932, 14.558], [8.324, 7.743, 13.742], [0.18, 1.563, 21.944], [4.851, 8.087, 11.483], [7.437, 6.646, 17.613], [4.669, 8.45, 13.882], [7.352, 4.269, 22.228], [7.443, 1.282, 14.869], [0.732, 10.03, 15.539], [7.999, 9.446, 15.878], [3.717, 2.137, 14.312], [8.297, 7.222, 21.609], [9.753, 6.121, 17.131], [7.387, 3.363, 14.74], [5.037, 3.062, 10.457], [9.789, 3.833, 12.791], [1.666, 7.922, 16.924], [3.186, 8.933, 15.34], [8.031, 6.259, 15.014], [7.304, 2.766, 11.602], [5.67, 5.646, 20.978], [3.33, 9.656, 12.606], [1.696, 3.028, 20.499], [4.459, 3.556, 15.622], [2.841, 4.234, 17.866], [5.218, 3.729, 13.021], [5.966, 4.835, 14.878], [7.85, 3.366, 18.528], [4.915, 1.051, 18.248], [10.382, 4.888, 15.592], [8.135, 9.992, 17.828], [6.594, 4.808, 16.977]]}, "structure_after_r2SCAN": {"cell_angstrom": [10.5, 10.5, 31.0], "elements": "O O Si O O O O Si O O O Si O O O Si O Si Si O O O O O O O Si O Si Si O O O Si O O Si O Si O Si O O O O Si O O Si O Si O O O O Si O O Si O O Si Si O O Si Si O Si Si O O O Hf O Hf O Hf Hf Hf Hf Hf O O O O O Hf O O O O O O O Hf O Hf O Hf O Hf O O Hf O Hf O Hf O O O Hf O O O O Hf O O O O O Hf O Hf Hf O O O Hf O Hf O O O O Hf O Hf O O O O O O O Po O Po O O Po Po O Po O O Po O O O O O O O O O O O O O Po O Po Po Po Po Po O", "tags": "011101100111100111110100110110010101000001100110000011000111101100001101111222121222221211121211222122211122121111222122121211211211111122222121111111111111111111111111111111111111", "positions_angstrom": [[8.967, 6.445, 8.183], [6.717, 1.34, 17.252], [1.517, 1.743, 10.73], [7.67, 0.413, 12.913], [9.405, 0.626, 8.069], [9.681, 1.511, 14.285], [9.53, 4.921, 10.41], [9.169, 3.607, 6.314], [5.308, 5.463, 5.355], [0.75, 8.734, 19.386], [1.552, 1.938, 17.766], [0.092, 2.482, 13.372], [5.15, 6.818, 9.603], [7.286, 8.563, 7.947], [1.901, 3.538, 7.596], [1.555, 8.565, 15.378], [8.446, 0.55, 10.476], [2.001, 4.33, 8.982], [9.65, 0.015, 9.522], [3.034, 9.461, 9.782], [4.008, 9.13, 7.436], [3.53, 4.814, 9.199], [6.119, 5.39, 7.788], [0.86, 5.498, 8.856], [5.772, 0.736, 11.206], [4.974, 9.763, 17.022], [3.455, 10.267, 8.431], [0.608, 0.599, 9.997], [3.341, 8.802, 11.226], [6.698, 5.622, 6.236], [3.082, 10.198, 5.274], [0.897, 1.74, 12.211], [2.336, 0.606, 7.607], [7.333, 1.136, 11.504], [7.866, 4.524, 5.889], [1.1, 7.597, 14.082], [9.377, 0.523, 6.442], [7.292, 7.122, 5.88], [1.704, 3.716, 5.993], [3.676, 7.601, 5.14], [1.979, 0.696, 6.012], [3.485, 6.706, 13.431], [9.953, 3.205, 16.586], [3.804, 6.419, 7.32], [4.608, 0.813, 8.954], [1.965, 6.883, 12.83], [6.321, 5.336, 11.263], [8.884, 2.026, 5.99], [8.414, 7.812, 8.857], [9.402, 3.874, 7.899], [4.685, 5.792, 8.511], [0.396, 0.261, 5.865], [3.109, 1.452, 10.938], [9.292, 6.422, 12.473], [2.661, 4.949, 5.43], [9.754, 5.168, 8.804], [0.123, 4.007, 5.632], [1.17, 5.533, 12.332], [6.028, 3.777, 11.538], [2.12, 7.731, 11.454], [7.555, 7.501, 10.244], [7.172, 8.71, 6.313], [10.103, 5.157, 11.918], [1.48, 3.238, 10.089], [8.358, 9.813, 5.944], [4.127, 9.036, 5.819], [3.829, 6.07, 5.737], [2.122, 2.226, 5.436], [6.134, 6.989, 10.939], [4.638, 1.551, 10.37], [5.762, 9.239, 5.647], [9.58, 8.881, 9.324], [3.656, 4.554, 19.748], [0.692, 1.366, 16.04], [-0.066, 6.478, 20.364], [3.747, 9.418, 24.13], [0.246, 5.537, 25.61], [1.994, 1.582, 25.234], [3.98, 7.995, 17.101], [7.243, 4.174, 24.14], [4.411, 6.474, 19.733], [1.996, 6.834, 25.238], [8.986, 5.585, 23.658], [7.248, 7.982, 25.665], [8.983, 0.334, 23.647], [0.245, 7.98, 25.661], [9.009, 10.409, 20.09], [0.245, 4.171, 24.136], [6.76, 1.848, 21.621], [5.995, 3.052, 19.303], [2.78, 6.822, 21.004], [5.498, 8.304, 23.849], [1.385, 5.217, 18.847], [1.994, 5.584, 23.655], [3.861, 9.498, 21.949], [2.272, 8.863, 20.782], [7.243, 2.729, 25.663], [7.245, 9.42, 24.13], [8.992, 3.058, 23.846], [9.49, 8.471, 20.71], [8.994, 8.304, 23.846], [0.244, 9.419, 24.132], [7.24, 0.287, 25.604], [0.155, 4.468, 22.022], [0.428, 7.009, 18.386], [0.445, 9.029, 21.947], [8.991, 1.584, 25.232], [5.493, 3.058, 23.849], [2.342, 1.908, 21.91], [5.496, 5.586, 23.657], [2.159, 0.415, 20.384], [8.97, 8.011, 18.561], [8.841, 5.395, 21.454], [9.561, 0.689, 17.308], [3.747, 0.284, 25.603], [1.997, 3.055, 23.844], [0.245, 2.728, 25.656], [8.602, 1.11, 21.702], [5.492, 0.335, 23.645], [3.746, 7.979, 25.661], [3.831, 6.009, 17.697], [1.995, 8.305, 23.846], [1.186, 2.903, 14.508], [5.497, 6.833, 25.243], [8.033, 5.241, 19.114], [5.544, 0.164, 21.536], [5.493, 1.58, 25.233], [1.825, 5.036, 16.128], [4.253, 1.742, 21.312], [0.237, 0.287, 25.603], [5.469, 3.64, 21.222], [3.474, 8.395, 19.094], [1.816, 5.033, 21.018], [5.819, 7.409, 18.435], [2.78, 1.128, 15.694], [8.948, 2.694, 20.065], [7.242, 5.538, 25.62], [8.994, 6.835, 25.242], [3.742, 2.727, 25.663], [3.745, 4.171, 24.137], [1.992, 0.332, 23.65], [3.399, 3.945, 22.075], [3.745, 5.537, 25.612], [5.242, 7.253, 15.597], [5.802, -0.03, 19.53], [6.64, 7.356, 12.733], [7.376, 9.843, 21.998], [0.463, 1.414, 19.558], [5.4, 0.795, 14.454], [8.362, 7.664, 13.744], [0.17, 1.495, 21.751], [4.861, 8.118, 11.456], [7.42, 6.53, 17.503], [4.689, 8.399, 13.836], [7.338, 4.214, 22.031], [7.484, 1.182, 14.816], [0.671, 9.878, 15.465], [7.922, 9.277, 15.792], [3.75, 1.939, 14.185], [8.195, 7.199, 21.433], [9.784, 6.082, 16.986], [7.385, 3.251, 14.678], [5.116, 3.092, 10.356], [9.834, 3.786, 12.762], [1.67, 7.788, 16.835], [3.166, 8.838, 15.263], [7.975, 6.158, 14.938], [7.354, 2.775, 11.554], [5.693, 5.598, 20.807], [3.331, 9.692, 12.588], [1.682, 2.988, 20.312], [4.455, 3.348, 15.54], [2.835, 4.211, 17.789], [5.235, 3.633, 12.946], [5.931, 4.681, 14.845], [7.813, 3.255, 18.427], [4.884, 0.924, 18.064], [10.443, 4.799, 15.531], [8.079, 9.906, 17.745], [6.519, 4.707, 16.903]]}, "run_times": ["melt and quench of 2 cells with the learned potential PET-MAD, 64 runs (180 atoms): 2,282 to 5,614 s each on 4 vCPUs (AMD EPYC, Intel Xeon).", "r²SCAN relaxation, 125 runs (180 atoms): 620 to 2,383 s each on 16 vCPUs (AMD EPYC, Intel Xeon).", "HSE06 single point, 4 runs (180 atoms): 995 to 1,113 s each on 16 vCPUs (AMD EPYC)."]}